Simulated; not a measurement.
{"formula": "RbBe2P3O10", "space_group": "C2/c", "property": "point defect", "of": {"defect": "interstitial Be"}, "method": {"name": "HSE06 supercell at one k-point, with the atoms held where r²SCAN left them after a search in PBEsol, and corrected for its size", "program": "VASP 6.6.1, with our DFT code for the band gap and the permittivities, and pydefect 0.10.1 for the correction"}, "notes": ["Charges from +2 to −4 were calculated, in a supercell of 128 atoms whose images lie 12.2 Å apart. There, at one mean-value k-point, away from Γ, VASP relaxed 15 defect structures with PBEsol, and then, with r²SCAN, the best at each charge that the defect held. A relaxation stops, often at its first step in the second functional, once it is predicted to gain under 4 meV more in the first or 8 meV in the second, and that gain is counted. One that runs out of steps may have up to 50 meV left. The size correction (after Kumagai and Oba) uses a static permittivity of 4.7 to 6.1 by axis.", "Each charge's spin was chosen at a k-point that splits degenerate levels, and in PBEsol unless another came close there, so a higher one may be the true one. Only its likeliest places were calculated, so a lower one may have been missed. Only the nearest neighbours are listed, so longer bonds may be left out.", "The remaining notes are on the crystal's structure and ground state.", "The gap in r²SCAN is typically 20 to 30% too narrow, by our tests."], "caution": "Some of these results are doubtful; see the notes after them.", "structure": {"cell": {"a": 12.213, "b": 8.715, "c": 8.956, "beta": 117.4}, "sites": [["Rb", "4e", 0, 0.2001, 0.25], ["Be", "8f", 0.2438, 0.0438, 0.0623], ["P", "4e", 0, 0.6188, 0.25], ["P", "8f", 0.1828, 0.1849, 0.7467], ["O", "8f", 0.0486, 0.2709, 0.6523], ["O", "8f", 0.106, 0.4727, 0.8763], ["O", "8f", 0.1707, 0.0675, 0.8625], ["O", "8f", 0.1955, 0.115, 0.6018], ["O", "8f", 0.2246, 0.1893, 0.1629]], "relaxed_in": "r²SCAN", "starting_structure": "a measured one from the Crystallography Open Database"}, "values": {"host_band_gap_eV": 7.6, "stable_charges": null, "transition_levels": [{"charges": "+2/0", "above_valence_band_eV": 3.77, "below_conduction_band_eV": 3.83}, {"charges": "0/-3", "above_valence_band_eV": null, "below_conduction_band_eV": null}, {"charges": "-3/-4", "above_valence_band_eV": 7.58, "below_conduction_band_eV": 0.02}]}, "ground_state": {"method": "r²SCAN", "program": "our DFT code", "energy_above_hull_meV_per_atom": 0, "magnetic_order": "none"}, "notes_on_the_results": {"notes": ["VASP then ran HSE06 on seven of the defect's structures and on the perfect cell, with the atoms held. Those are the states that were stable in r²SCAN or might become so, and the hybrid hasn't tested any other charge. The valence-band top is the perfect cell's highest level, moved by r²SCAN's step from its k-point to the true top, and the gap of 7.6 eV is HSE06's by our DFT code.", "The study in r²SCAN has these doubts. The closed shell at a charge of −2 came out unstable beside a stable open one, from whose structure it wasn't started. So a lower form or spin of it may have been missed, and its energy and levels aren't settled. The hybrid ran only on its structures, so a level beside a charge of −2 isn't settled here either.", "As the Fermi level rises through the gap, the defect's charge seems to go from +2 to 0, then −3, then −4. (+2/0) lies 3.77 eV above the valence-band top and 3.83 eV below the conduction-band bottom. It takes more than one electron at once (negative U), and there the charge +1 lies 1.25 eV higher. (0/−3) isn't settled, and came out 6.08 eV above the valence-band top and 1.51 eV below the conduction-band bottom. It takes more than one electron at once (negative U), and there the charge −1 lies 0.46 eV higher and −2 lies 0.31 eV higher. (−3/−4) lies 7.58 eV above the valence-band top and 0.02 eV below the conduction-band bottom.", "Counting from the valence-band top, the study from r²SCAN's energies, in the same gap, has (+2/0) at 3.75 eV; (0/−3) at 5.96 eV. Not all of that study's levels are settled.", "At a charge of +2, it has 3 O at 1.50 to 1.62 Å, and one O atom has moved 1.0 Å towards it. At a charge of 0, it has 3 O at 1.62 to 1.80 Å, and 2 O atoms have moved 1.1 to 1.2 Å off their sites. At a charge of −3, with one unpaired electron and 71% of the atoms' spin on one P and three O, it has 2 O at 1.53 to 1.58 Å, and 2 P atoms have moved 1.2 to 1.3 Å off their sites. At a charge of −4, it has 2 O at 1.63 to 1.75 Å, and 2 O atoms have moved 1.0 to 1.2 Å away from it.", "That near the conduction-band bottom, and at so high a charge, (−3/−4) may not lie in the gap at all, given the error of the correction for the cell's size. At a charge of −3 or −4 the defect has more electrons than its kind usually holds. The extra electrons may be trapped on the host's atoms beside it, and no run shows whether they would be lower if trapped far away.", "In the study in r²SCAN, the last electron at a charge of −4 is bound hardly more deeply, if at all, than one that traps itself in the perfect crystal, which gains 1.75 eV with its self-interaction avoided. So it may belong or pass to the host, and that charge may not be stable. HSE06 often makes so wide a gap too narrow, by a few tenths of an eV or, in the widest, by over 2 eV, so levels may lie further from one edge or both than is given, and one just inside the true gap may be missed."], "on_the_method": {"known_error": "This sort of defect wasn't checked systematically, but donors' levels deeper than 0.1 eV were 0.3 eV from measured ones on average, and anion vacancies' 0.5 eV."}}, "run_times": {"this_property": ["Our DFT code, r²SCAN single point (32 atoms, 3×3×3 k-mesh): 12 s on 4 vCPUs (AMD EPYC).", "Our DFT code, HSE06 single point with band energies (32 atoms, 16 k-points, bands at 1 k-point): 68 s on 16 vCPUs (AMD EPYC).", "Our DFT code, r²SCAN single point with band energies (32 atoms, 48 k-points, bands at 4 k-points): 10 s on 16 vCPUs (AMD EPYC).", "Our DFT code, r²SCAN DFPT Γ-point phonons, permittivity and Born charges with their ground state (32 atoms, 3×3×3 k-mesh, further k-points of its own for the field's response): 52 s on 16 vCPUs (AMD EPYC).", "pydefect, finite-size charge corrections, 25 runs: 2 to 4 s each on 4 vCPUs, summing to 60 s.", "Its runs, timed or not, include those on the perfect crystal, and the semilocal search for the defect's structures."]}}